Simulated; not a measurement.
{"formula": "Sr3Ca12Al", "space_group": "P4/mmm", "property": "electric field gradients and quadrupole couplings", "method": {"name": "r²SCAN", "program": "dft", "known_error": "In our tests on 74 crystals, 83 quadrupole couplings of various elements lay typically 10% from the measured ones, and within 25% four times in five, though small ones can be far off."}, "notes": ["The gradients are for atoms at rest. Vzz is the tensor's principal value of largest size. A coupling is the size of eQVzz/h, for the isotope's tabulated quadrupole moment Q (Stone, IAEA, INDC(NDS)-0833, 2021). A site's number counts its element's sites in the structure's order."], "values": {"sites": {"Sr1": {"Vzz_1e21_V_per_m2": -0.15, "asymmetry": 0.0, "isotope": "87Sr", "quadrupole_coupling_size_MHz": 1.12, "highest_NQR_line_MHz": 0.186}, "Sr2": {"Vzz_1e21_V_per_m2": 1.25, "asymmetry": 0.0, "isotope": "87Sr", "quadrupole_coupling_size_MHz": 9.21, "highest_NQR_line_MHz": 1.54}, "Ca1": {"Vzz_1e21_V_per_m2": -0.17, "asymmetry": 0.0, "isotope": "43Ca", "quadrupole_coupling_size_MHz": 0.164, "highest_NQR_line_MHz": 0.035}, "Ca2": {"Vzz_1e21_V_per_m2": -0.43, "asymmetry": 0.0, "isotope": "43Ca", "quadrupole_coupling_size_MHz": 0.425, "highest_NQR_line_MHz": 0.091}, "Ca3": {"Vzz_1e21_V_per_m2": -0.97, "asymmetry": 0.0, "isotope": "43Ca", "quadrupole_coupling_size_MHz": 0.954, "highest_NQR_line_MHz": 0.205}, "Ca4": {"Vzz_1e21_V_per_m2": 0.05, "asymmetry": 0.76, "isotope": "43Ca", "quadrupole_coupling_size_MHz": 0.049, "highest_NQR_line_MHz": 0.01}, "Ca5": {"Vzz_1e21_V_per_m2": 0.54, "asymmetry": 0.61, "isotope": "43Ca", "quadrupole_coupling_size_MHz": 0.531, "highest_NQR_line_MHz": 0.109}, "Al": {"Vzz_1e21_V_per_m2": 1.03, "asymmetry": 0.0, "Vzz_axis": "along c", "isotope": "27Al", "quadrupole_coupling_size_MHz": 3.64, "highest_NQR_line_MHz": 1.09}}}, "structure": {"cell": {"a": 5.599, "c": 21.65}, "sites": [["Sr", "1a", 0, 0, 0], ["Sr", "2g", 0, 0, 0.2678], ["Ca", "1c", 0.5, 0.5, 0], ["Ca", "1d", 0.5, 0.5, 0.5], ["Ca", "2h", 0.5, 0.5, 0.2715], ["Ca", "4i", 0, 0.5, 0.1346], ["Ca", "4i", 0, 0.5, 0.4026], ["Al", "1b", 0, 0, 0.5]], "relaxed_in": "r²SCAN", "starting_structure": "a calculated one from the Alexandria database"}, "ground_state": {"method": "r²SCAN", "program": "dft", "energy_above_hull_meV_per_atom": 50, "magnetic_order": "none"}, "notes_on_the_results": {"notes": ["By Löwdin's projections, Al's p orbital along the axis of Vzz holds 0.93 electrons, and the two across it 1.01 each on average. These counts move charge from anions to cations, so they compare only between sites with like neighbours, and to about 0.03 electron. In our tests an imbalance of under 0.2 electron followed the gradient poorly.", "At Sr1, Sr2, Ca1, Ca2, Ca3, Ca4 and Ca5, a coarser mesh of k-points may change the gradient by up to a quarter, or by 0.04 × 10²¹ V/m² where it is small."]}, "run_times": {"this_property": ["r²SCAN single point with electric field gradients, 2 runs (16 atoms): 11 s (243 k-points) and 15 s (256 k-points) on 16 vCPUs (AMD EPYC).", "r²SCAN single point (16 atoms, 243 k-points): 21 s on 16 vCPUs (AMD EPYC).", "Together these used 13 vCPU-minutes."]}}